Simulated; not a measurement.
{"formula": "TlAg3HfS4", "space_group": "P-43m", "property": "electric field gradients and quadrupole couplings", "method": {"name": "r²SCAN+rVV10", "program": "dft", "known_error": "In our tests on 74 crystals, 83 quadrupole couplings of various elements lay typically 10% from the measured ones, and within 25% four times in five, though small ones can be far off."}, "notes": ["The gradients are for atoms at rest. Vzz is the tensor's principal value of largest size. A coupling is the size of eQVzz/h, for the isotope's tabulated quadrupole moment Q (Stone, IAEA, INDC(NDS)-0833, 2021).", "Spin–orbit coupling is left out, which can move the gradients at and beside Tl and Hf. In our tests it moved some heavy elements' by next to nothing, and Bi's in Bi₂Se₃ by over half.", "The remaining notes are on the crystal's structure and ground state.", "r²SCAN+rVV10 puts Cu's and Ag's filled d levels too high, so such a compound's gap is typically 0.6 to 1.1 eV too narrow, and can close.", "With spin–orbit coupling a gap in r²SCAN+rVV10 is usually too narrow, so it needn't be nearer the real one than the gap without."], "structure": {"cell": {"a": 6.215}, "sites": [["Tl", "1a", 0, 0, 0], ["Ag", "3c", 0, 0.5, 0.5], ["Hf", "1b", 0.5, 0.5, 0.5], ["S", "4e", 0.278, 0.278, 0.278]], "relaxed_in": "r²SCAN+rVV10", "starting_structure": "a calculated one from the Open Quantum Materials Database"}, "values": {"sites": {"Tl": {"Vzz_1e21_V_per_m2": 0.0}, "Ag": {"Vzz_1e21_V_per_m2": -3.6, "asymmetry": 0.0}, "Hf": {"Vzz_1e21_V_per_m2": 0.0}, "S": {"Vzz_1e21_V_per_m2": -4.36, "asymmetry": 0.0, "Vzz_axis": "along ⟨111⟩ (towards a neighbouring Hf)", "isotope": "33S", "quadrupole_coupling_size_MHz": 7.31, "highest_NQR_line_MHz": 3.66}}}, "ground_state": {"method": "r²SCAN+rVV10", "program": "dft", "energy_above_hull_meV_per_atom": 91, "magnetic_order": "none"}, "notes_on_the_results": {"notes": ["Among the atoms of S, Vzz lies along 4 different directions.", "By Löwdin's projections, S's p orbital along the axis of Vzz holds 1.55 electrons, and the two across it 1.61 each on average. These counts move charge from anions to cations, so they compare only between sites with like neighbours, and to about 0.03 electron. In our tests an imbalance of under 0.2 electron followed the gradient poorly."]}, "run_times": {"this_property": ["r²SCAN+rVV10 single point with electric field gradients (9 atoms, 256 k-points): 21 s on 4 vCPUs (Intel Xeon).", "r²SCAN+rVV10 single point (9 atoms, 256 k-points): 22 s on 4 vCPUs (Intel Xeon).", "Together these used 2.9 vCPU-minutes."]}}